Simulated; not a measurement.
{"formula": "Cu2Ag3Au8", "space_group": "P2/m", "property": "electric field gradients and quadrupole couplings", "method": {"name": "r²SCAN", "program": "dft", "known_error": "These runs use's own PAW data, which differ from the ground state's."}, "notes": ["The gradients are for atoms at rest. Vzz is the tensor's principal value of largest size. A coupling is the size of eQVzz/h, for the isotope's tabulated quadrupole moment Q (Stone, IAEA, INDC(NDS)-0833, 2021). A site's number counts its element's sites in the structure's order.", "Spin–orbit coupling is left out, which can move the gradients at and beside Au. In our tests it moved some heavy elements' by next to nothing, and Bi's in Bi₂Se₃ by over half."], "caution": "Some of these results are doubtful; see the notes after them.", "structure": {"cell": {"a": 6.442, "b": 4.13, "c": 8.484, "beta": 102.25}, "sites": [["Cu", "2m", 0.3102, 0, 0.4263], ["Ag", "1a", 0, 0, 0], ["Ag", "2n", 0.2743, 0.5, 0.926], ["Au", "2m", 0.1031, 0, 0.6747], ["Au", "2m", 0.4459, 0, 0.1549], ["Au", "2n", 0.1607, 0.5, 0.2422], ["Au", "2n", 0.3787, 0.5, 0.6175]], "relaxed_in": "r²SCAN", "starting_structure": "a calculated one from the Alexandria database"}, "values": {"sites": {"Cu": {"Vzz_1e21_V_per_m2": -0.58, "asymmetry": 1.0, "isotope": "63Cu", "quadrupole_coupling_size_MHz": 3.09, "highest_NQR_line_MHz": 1.78}, "Ag1": {"Vzz_1e21_V_per_m2": -2.75, "asymmetry": 0.05}, "Ag2": {"Vzz_1e21_V_per_m2": 0.74, "asymmetry": 0.93}, "Au1": {"Vzz_1e21_V_per_m2": -9.04, "asymmetry": 0.12, "Vzz_axis": "at 33° to its shortest bond (to Cu)", "isotope": "197Au", "quadrupole_coupling_size_MHz": 120, "highest_NQR_line_MHz": 59.9}, "Au2": {"Vzz_1e21_V_per_m2": -4.08, "asymmetry": 0.89, "Vzz_axis": "towards a neighbouring Au", "isotope": "197Au", "quadrupole_coupling_size_MHz": 54.0, "highest_NQR_line_MHz": 30.4}, "Au3": {"Vzz_1e21_V_per_m2": 7.54, "asymmetry": 0.91, "Vzz_axis": "along c (towards a neighbouring Ag)", "isotope": "197Au", "quadrupole_coupling_size_MHz": 99.7, "highest_NQR_line_MHz": 56.3}, "Au4": {"Vzz_1e21_V_per_m2": 8.62, "asymmetry": 0.37, "Vzz_axis": "at 64° to its shortest bond (to Cu)", "isotope": "197Au", "quadrupole_coupling_size_MHz": 114, "highest_NQR_line_MHz": 58.3}}}, "ground_state": {"method": "r²SCAN", "program": "dft", "energy_above_hull_meV_per_atom": 37, "magnetic_order": "none"}, "notes_on_the_results": {"notes": ["By Löwdin's projections in the DFT code, Au1's d orbitals hold 9.78 electrons, and dxy + dx²−y² − (dxz + dyz)/2 − dz² is +0.03, with z along the axis of Vzz; Au3's d orbitals hold 9.79 electrons, and dxy + dx²−y² − (dxz + dyz)/2 − dz² is −0.02, with z along the axis of Vzz; Au4's d orbitals hold 9.78 electrons, and dxy + dx²−y² − (dxz + dyz)/2 − dz² is −0.02, with z along the axis of Vzz. These counts move charge from anions to cations, so they compare only between sites with like neighbours, and to about 0.03 electron. A positive imbalance makes Vzz more positive, but uneven p orbitals, which aren't counted, often outweigh it.", "The gradient at Au1, Au2, Au3 and Au4 is less sure than the known error says. Those of linear gold(I) were 11 to 38% too small, and those of square-planar gold(III) up to 1.9 mm/s off, most of all where the measured one is near zero.", "At Cu, Ag1 and Ag2, a coarser mesh of k-points may change the gradient by up to a quarter, or by 0.04 × 10²¹ V/m² where it is small.", "Where the asymmetry is near 1, Vzz's sign and axis say little.", "The remaining notes are on the crystal's structure and ground state.", "The crystal's relaxation moved far from the starting structure."]}, "run_times": {"this_property": ["r²SCAN single point with electric field gradients (13 atoms, 864 k-points): 84 s on 16 vCPUs (Intel Xeon).", "r²SCAN single point with electric field gradients on a coarser k-mesh as a check (13 atoms, 384 k-points): 79 s on 4 vCPUs (Intel Xeon).", "r²SCAN single point (13 atoms, 384 k-points): 44 s on 16 vCPUs (Intel Xeon).", "Together these used 39 vCPU-minutes."]}}